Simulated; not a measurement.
{"formula": "Ba3ZnSb2O9", "space_group": "P6_3/mmc", "property": "the electronic and static permittivities, Born charges and optical vibrations at Γ", "method": {"name": "the dielectric response, starting from the crystal as relaxed in HSE06+D3", "program": "our DFT code", "run_in": "HSE06+D3", "by_quantity": ["birefringence: HSE06+D3, of the electrons alone, at long wavelengths; in size", "refractive index: HSE06+D3, of the electrons alone, at long wavelengths"], "in_general": "Perturbation theory gives the electronic permittivity and, except in most magnets, the Born charges. Where it can't take the ground state's functional, another stands in. Harmonic vibrations give the ions' part. Against measurements, r²SCAN's electronic permittivity was typically 5% off (HSE06's 2%), at worst 31% high or 66% low, and the top frequency 3%. Across 120 crystals, r²SCAN's static permittivity was typically 4% off below 20, and 21% above. Our DFT code gives the electrons' response and force constants. A repeat uses VASP. Our own scripts take slopes where runs give only forces or Berry phases, impose symmetry and sum rules, find the modes, and apply Gonze and Lee's formulas.", "caveats": ["Our DFT code calculated the response to a field and the vibrations at Γ by perturbation theory in HSE06+D3, for the relaxed crystal. The force constants come from a coarser k-mesh than usual, and are corrected by the change that r²SCAN shows between the two. The field's k-mesh was a little too coarse. So the response is corrected by two thirds of the change that r²SCAN shows from that mesh to a converged one, since HSE06's electronic permittivity changed by about that share in our tests.", "Those differ slightly, which adds to the error of any difference between the runs, and can by itself fail a check."]}, "values": {"electronic_permittivity": 3.77, "static_permittivity": 19.0, "refractive_index": 1.941, "birefringence": 0.029, "lowest_optical_vibration_at_Γ_in_cm⁻¹": 25, "highest_vibration_at_Γ_without_the_longitudinal_shift_in_cm⁻¹": 806, "highest_vibration_at_Γ_with_the_longitudinal_shift_in_cm⁻¹": 806}, "structure": {"cell": {"a": 5.797, "c": 14.346}, "sites": [["Ba", "2b", 0, 0, 0.25], ["Ba", "4f", "1/3", "2/3", 0.0879], ["Zn", "2a", 0, 0, 0], ["Sb", "4f", "1/3", "2/3", 0.6518], ["O", "6h", 0.5178, 0.0356, 0.25], ["O", "12k", 0.1691, 0.3382, 0.5842]], "relaxed_in": "HSE06+D3", "starting_structure": "a measured one from the Crystallography Open Database"}, "notes_on_the_results": {"notes": ["Our DFT code calculated the response to a field and the vibrations at Γ by perturbation theory in HSE06+D3, for the relaxed crystal. The force constants come from a coarser k-mesh than usual, and are corrected by the change that r²SCAN shows between the two. The field's k-mesh was a little too coarse. So the response is corrected by two thirds of the change that r²SCAN shows from that mesh to a converged one, since HSE06's electronic permittivity changed by about that share in our tests. Uncorrected, its mean is 3.74.", "Electronic permittivity ε∞, with the ions held: 3.73 in the plane of a and b and 3.84 along c, with a mean of 3.77. Well below the gap and above the vibrations, the mean gives a refractive index of 1.941, and the birefringence is 0.029, with the higher index for a field along c.", "Born charges in e, as means over directions: Ba1 +2.75, Ba2 +2.83, Zn +2.80, Sb +4.21 (principal values +3.91, +3.91 and +4.82), O1 −2.14 (principal values −2.52, −2.11 and −1.79), O2 −2.20 (principal values −2.82, −1.89 and −1.89).", "Static permittivity, with the ions free and the cell held: 17.6 in the plane of a and b and 21.8 along c, with a mean of 19.0. Of the 15.3 that the ions add to the mean, 4.40 comes from the vibration at 124 cm⁻¹ (kinetic energy 53% Ba, 20% O and 19% Sb), 3.45 from that at 99 cm⁻¹ (52% Ba, 26% Sb and 20% O) and 1.98 from that at 182 cm⁻¹ (54% Zn and 44% O). The polar vibrations' mean frequency, weighted by what each adds and taken over inverse squares, is 134 cm⁻¹.", "Optical vibrations at Γ, without the longitudinal shift, run from 25 to 806 cm⁻¹, and number 87. The lowest one's kinetic energy is 65% O, 21% Sb and 14% Ba, and the highest one's 95% O. With the field that a long polar wave brings, the polar vibrations reach 777 cm⁻¹ at most, so the highest frequency is still the 806 of one that isn't polar."]}, "run_times": {"this_calculation": ["Our DFT code, HSE06+D3 DFPT Γ-point phonons with their ground state (30 atoms, 18 k-points): 3.9 min on 32 vCPUs (AMD EPYC).", "Our DFT code, r²SCAN DFPT Γ-point phonons with their ground state, 2 runs (30 atoms): 41 s (18 k-points) and 62 s (32 k-points) on 16 vCPUs (AMD EPYC).", "Our DFT code, HSE06 single point (30 atoms, 9 k-points): 14 s on 16 vCPUs (AMD EPYC).", "Our DFT code, HSE06 DFPT permittivity and Born charges with their ground state (30 atoms, 9 k-points): 7.0 min on 16 vCPUs (AMD EPYC).", "Our DFT code, r²SCAN DFPT permittivity and Born charges with their ground state (30 atoms, 9 k-points): 55 s on 16 vCPUs (Intel Xeon).", "Our DFT code, r²SCAN DFPT permittivity and Born charges with their ground state (30 atoms, 32 k-points, 32-point k-mesh for the density and further k-points of its own for the field's response): 19 s on 16 vCPUs (AMD EPYC).", "Together these used 4.8 vCPU-hours."]}}